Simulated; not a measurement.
{"formula": "KCdBO3", "space_group": "P6_3/mmc", "property": "spin–orbit splittings at the band edges", "method": {"name": "r²SCAN with spin–orbit coupling", "program": "dft", "known_error": "In our tests on 11 semiconductors with no atom heavier than tellurium, r²SCAN's split-off energies were typically 5% under the measured ones (in Carrier and Wei, arXiv:cond-mat/0403409), while its gaps are usually too narrow, and its spin splittings have had only one test against measurement (Sakano et al., arXiv:1205.3005)."}, "notes": ["The bands, and so the gap, were made self-consistent with spin–orbit coupling, with no atom moved.", "The crystal has an inversion, which with time reversal keeps every level twofold, so no band's spins are split.", "The remaining notes are on the crystal's structure and ground state.", "The gap in r²SCAN is typically 20 to 30% too narrow, by our tests."], "values": {"r²SCAN_gap_without_the_coupling_eV": 2.83, "r²SCAN_gap_with_the_coupling_eV": 2.83, "valence_top_at": "Γ", "conduction_bottom_at": "Γ", "valence_spin_splitting_meV": 0, "valence_spin_splitting_coefficient_α_eV_Å": 0, "conduction_spin_splitting_meV": 0, "conduction_spin_splitting_coefficient_α_eV_Å": 0}, "structure": {"cell": {"a": 5.42, "c": 6.132}, "sites": [["K", "2c", "1/3", "2/3", 0.25], ["Cd", "2a", 0, 0, 0], ["B", "2d", "1/3", "2/3", 0.75], ["O", "6h", 0.8143, 0.6286, 0.25]], "relaxed_in": "r²SCAN", "starting_structure": "a calculated one from the Alexandria database"}, "ground_state": {"method": "r²SCAN", "program": "dft", "energy_above_hull_meV_per_atom": 40, "magnetic_order": "none"}, "notes_on_the_results": {"notes": ["Without the coupling, neither edge is a threefold level that lies clear of the other bands, so no split-off energy is given."]}, "run_times": {"this_property": ["r²SCAN+SOC single point with band energies (12 atoms, 100 k-points, with a search for the band edges over many further k-points): 4 s on 16 vCPUs (AMD EPYC)."]}}